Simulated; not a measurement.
{"formula": "Li2PdSe2", "space_group": "Cmc2_1", "property": "spin–orbit splittings at the band edges", "method": {"name": "r²SCAN with spin–orbit coupling", "program": "dft", "known_error": "In our tests on 11 semiconductors with no atom heavier than tellurium, r²SCAN's split-off energies were typically 5% under the measured ones (in Carrier and Wei, arXiv:cond-mat/0403409), while its gaps are usually too narrow, and its spin splittings have had only one test against measurement (Sakano et al., arXiv:1205.3005)."}, "notes": ["The bands, and so the gap, were made self-consistent with spin–orbit coupling, with no atom moved.", "Coordinates of k are in the reciprocal axes of the conventional cell."], "caution": "Some of these results are doubtful; see the notes after them.", "values": {"r²SCAN_gap_without_the_coupling_eV": 0.69, "r²SCAN_gap_with_the_coupling_eV": 0.68, "valence_top_at": "zone-boundary point k = (0, 1, 0)", "conduction_bottom_at": "near k = (0.25, 0.02, 0)", "valence_spin_splitting_meV": 0, "valence_spin_splitting_coefficient_α_eV_Å": 0.06, "conduction_spin_splitting_meV": 1}, "structure": {"cell": {"a": 3.669, "b": 8.917, "c": 11.981}, "sites": [["Li", "4a", 0, 0.0684, 0], ["Li", "4a", 0, 0.3453, 0.2556], ["Pd", "4a", 0, 0.3613, 0.8497], ["Se", "4a", 0, 0.0559, 0.2242], ["Se", "4a", 0, 0.2199, 0.4754]], "relaxed_in": "r²SCAN", "starting_structure": "a guess, made by putting other elements into another crystal's structure, and relaxing or resizing it with learned potentials"}, "ground_state": {"method": "r²SCAN", "program": "dft", "energy_above_hull_meV_per_atom": 70, "magnetic_order": "none"}, "notes_on_the_results": {"notes": ["r²SCAN's gap with the coupling, 0.68 eV, is well under HSE06's with spin–orbit coupling, 1.34, which can make the spin splittings many times too large.", "Without the coupling, neither edge is a threefold level that lies clear of the other bands, so no split-off energy is given.", "Spins at the valence edge: the band's two branches lie within 1 meV of each other. Near the zone-boundary point k = (0, 1, 0) they part by 2αk, with a linear coefficient α of 0.06 eV Å along [1 0 0] and next to nothing across it. The spins keep mostly to one axis, along [0 1 0]. Their component along it makes up 100% of their squared length, with each direction of k weighted by its splitting squared. Rashba's pattern makes up 54% of the spins' squared length, with the same weights.", "Spins at the conduction edge: the band's two branches lie 1.4 meV apart. The edge is a valley away from the k-points at which time reversal makes them meet, so it has no linear coefficient.", "The remaining notes are on the crystal's structure and ground state.", "The crystal's relaxation moved far from the starting structure.", "At its size, the gap in r²SCAN is typically 20 to 40% too narrow, by our tests, and can be under half the real one."]}, "run_times": {"this_property": ["r²SCAN+SOC single point with band energies (10 atoms, 96 k-points, with a search for the band edges over many further k-points): 46 s on 16 vCPUs (Intel Xeon)."]}}